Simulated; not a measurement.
{"formula": "La2SiO4(CO3)", "space_group": "P-1", "property": "refractive index and optical absorption", "method": {"name": "r²SCAN by independent particles, moved to HSE06's gap, without excitons, local fields, phonons or spin–orbit coupling", "program": "dft", "known_error": "In our tests on 54 crystals with direct gaps over 1.2 eV, it missed the refractive index measured below the gap by 3% on average, while Abbe numbers were about a quarter too high, and absorption near the edge was often only half the measured."}, "notes": ["r²SCAN misplaces the f levels of La, so the transitions from or to them are unreliable.", "The onsets share the error of HSE06's gap. In our tests on 19 crystals other than halides to which it gave over 6 eV, HSE06 missed the measured gap, mostly an edge of absorption, by 0.65 eV on average, and was usually too narrow.", "The remaining notes are on the crystal's structure and ground state.", "The gap in r²SCAN is typically 20 to 30% too narrow, by our tests."], "values": {"refractive_index_at_long_wavelengths": 1.8, "electronic_permittivity": 3.23, "refractive_index_at_589_nm": 1.82, "refractive_index_at_589_nm_by_polarisation": {"at 16° from c": 1.76, "at 34° from b": 1.84, "at 45° from a": 1.85}, "birefringence_at_long_wavelengths": 0.084, "birefringence_at_589_nm": 0.088, "abbe_number": 58, "onset_of_direct_absorption_at_1_per_μm_eV": 6.65, "onset_above_band_gap_eV": 0.34, "onset_of_direct_absorption_at_10_per_μm_eV": 7.02, "direct_absorption_at_589_nm_per_μm": 0, "efficiency_of_an_ideal_solar_cell_0.5_μm_thick_by_direct_absorption_percent": 0.0}, "structure": {"cell": {"a": 6.751, "b": 6.759, "c": 7.028, "alpha": 94.42, "beta": 117.38, "gamma": 90.76}, "sites": [["La", "2i", 0.2177, 0.361, 0.2888], ["La", "2i", 0.2496, 0.0956, 0.7886], ["Si", "2i", 0.2471, 0.8502, 0.2711], ["C", "2i", 0.3155, 0.5969, 0.7666], ["O", "2i", 0.0141, 0.723, 0.1013], ["O", "2i", 0.1628, 0.0181, 0.3987], ["O", "2i", 0.1735, 0.7255, 0.7531], ["O", "2i", 0.2407, 0.4244, 0.6617], ["O", "2i", 0.3647, 0.9706, 0.1539], ["O", "2i", 0.4036, 0.6916, 0.4278], ["O", "2i", 0.475, 0.3613, 0.1201]], "relaxed_in": "r²SCAN", "starting_structure": "a guess, made by putting other elements into another crystal's structure, and relaxing or resizing it with learned potentials"}, "ground_state": {"method": "r²SCAN", "program": "dft", "energy_above_hull_meV_per_atom": 0, "magnetic_order": "none"}, "notes_on_the_results": {"notes": ["Every transition is moved up by 1.49 eV, which makes the least direct gap 6.36 eV, as in HSE06. The band gap in HSE06 is 6.31 eV, and without phonons nothing is absorbed between the two.", "The transition across r²SCAN's least direct gap, at Γ, is forbidden or nearly so: its Kane energy 2|p|²/m is under 0.01 eV. The first transition at that point whose mean Kane energy is 1 eV or more lies 1.77 eV higher.", "Some polarisation reaches 1 per μm at 6.60 eV, and at 6.76 eV all of them do, a spread of 0.15 eV. The first polarisation lies at 22° from a and the last at 57° from c, 73° apart.", "Up to 13 eV, the mean ε₂, smoothed, has a peak of 4.5 at 10.6 eV."]}, "run_times": {"this_property": ["HSE06 single point with band energies (22 atoms, 3×3×3 k-mesh, bands at 7 k-points): 27 s on 16 vCPUs (AMD EPYC).", "r²SCAN single point with independent-particle optics, 2 runs (22 atoms, 4×4×4 k-mesh): 17 s (1 k-point for the optics, 89 empty bands) and 4.9 min (111 empty bands) on 16 vCPUs (AMD EPYC).", "Together these used 90 vCPU-minutes."]}}